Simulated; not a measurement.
{"formula": "Ag3FeBr6", "space_group": "P2_1", "property": "Mössbauer parameters", "of": {"nucleus": "57Fe"}, "method": {"name": "r²SCAN+rVV10", "program": "dft", "known_error": ""}, "notes": ["The parameters are for atoms at rest. Velocities are for the γ ray of 14.41 keV. They are calculated without the U, on the structure and in the magnetic order that r²SCAN+U+rVV10 gave. The splitting has the sign of eQVzz, for the excited level's tabulated quadrupole moment Q of +160 mb (Stone, IAEA, INDC(NDS)-0833, 2021).", "The isomer shift is against α-iron, at room temperature, from the density at the nucleus by a straight line that is fitted to the measured shifts of 37 sites. It puts iron(III) oxides about 0.1 mm/s too high, and high-spin iron(II) salts as much too low. A negative field opposes the moment. The field isn't given as a value for a crystal with a gap, or with O, S, F, Cl or Br, since in high-spin iron(III) salts the functional gives only about 55% of the measured one, and in high-spin iron(II) salts the orbital and dipolar parts, which are left out, can cancel most of it.", "The gradients are those of the magnetic state, whose order, uneven filling of the orbitals or slight distortion can give a site a gradient or an asymmetry that the structure's symmetry forbids.", "The remaining notes are on the crystal's structure and ground state.", "In our tests on five chlorides and bromides, the gap in r²SCAN with a U was up to 1.5 eV too narrow.", "r²SCAN+U+rVV10 can choose the wrong magnetic order, or give one to a crystal that really has none."], "caution": "The crystal's structure or ground state is in some doubt; see the notes after the results.", "values": {"sites": {"Fe": {"isomer_shift_mm_per_s": 0.37, "quadrupole_splitting_mm_per_s": -0.29, "Vzz_1e21_V_per_m2": -1.7, "asymmetry": 0.39, "Vzz_axis": "at 26° to its shortest bond (to Br)", "contact_hyperfine_field_T": null, "spin_moment_in_atomic_sphere_μB": 3.73}}}, "structure": {"cell": {"a": 9.317, "b": 5.643, "c": 10.947, "beta": 107.5}, "sites": [["Ag", "2a", 0.1377, 0.2007, 0.5373], ["Ag", "2a", 0.1501, 0.6883, 0.8002], ["Ag", "2a", 0.3796, 1, 0.7519], ["Fe", "2a", 0.319, 0.945, 0.2061], ["Br", "2a", 0.1425, 0.1986, 0.795], ["Br", "2a", 0.1661, 0.6883, 0.0537], ["Br", "2a", 0.178, 0.6956, 0.5536], ["Br", "2a", 0.1788, 0.2126, 0.2921], ["Br", "2a", 0.4733, 0.7291, 0.383], ["Br", "2a", 0.4739, 1.1467, 0.102]], "relaxed_in": "r²SCAN+U+rVV10 (U = 2.5 eV on Fe)", "starting_structure": "a calculated one from the Alexandria database"}, "ground_state": {"method": "r²SCAN+U+rVV10", "program": "dft", "energy_above_hull_meV_per_atom": 50, "magnetic_order": "antiferromagnetic"}, "notes_on_the_results": {"notes": ["At Fe the calculation gives a contact hyperfine field of −15.2 T.", "By Löwdin's projections, Fe's d orbitals hold 6.17 electrons, and dxy + dx²−y² − (dxz + dyz)/2 − dz² is −0.03, with z along the axis of Vzz. These counts move charge from anions to cations, so they compare only between sites with like neighbours, and to about 0.03 electron. A positive imbalance makes Vzz more positive, but uneven p orbitals, which aren't counted, often outweigh it.", "The remaining notes are on the crystal's structure and ground state.", "The crystal's relaxation moved far from the starting structure."]}, "run_times": {"this_property": ["r²SCAN+rVV10 single point, 2 runs (20 atoms, spin-polarised): 15 s (24 k-points) and 52 s (72 k-points) on 16 vCPUs (Intel Xeon).", "r²SCAN+rVV10 single point with electric field gradients (20 atoms, 72 k-points, spin-polarised): 4.7 min on 16 vCPUs (Intel Xeon).", "r²SCAN+rVV10 single point (20 atoms, 72 k-points, spin-polarised): 3.4 min on 16 vCPUs (Intel Xeon).", "Together these used 2.5 vCPU-hours."]}}